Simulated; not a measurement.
{"material": "Pm-3m YbHg(110) on Fm-3m NiSi₂(110)", "family": "joints between two conductors", "design": {"substrate": "NiSi2", "film": "YbHg", "fit": 1}, "method": "One abrupt interface between two stoichiometric slabs in vacuum, at 0 K, with the film strained to the substrate. Indices are on the axes of each space group's standard setting. Each crystal was relaxed beforehand in r²SCAN+rVV10 in VASP. The learned potential PET-MAD ranked its faces and endings, and with D3 chose the arrangement, and but for magnetic metals and some other magnets set the film's thinning and inner displacements and each slab's far face, which DFT holds as they are. r²SCAN+rVV10 in our DFT code (PAW, 480 eV, dipole correction) relaxed up to 6 Å on each side of the interface, and the same atoms of each slab alone, for up to three pairs of endings. The values are those of the pair with the highest work of separation less the cost of its two cuts, which is the potential's less what the bare slabs gain in DFT.", "check_against_measurements": {"summary": "The works were compared with published values for 30 pairs. The 6 pairs of solid elements, whose values rest on estimated surface energies, were 0.27 J/m² off (root mean square), but the 24 of a metal on a carbide, nitride or boride, mostly measured as liquid drops and then raised by 28% (the median by which the solid metals' calculated surface energies exceed their liquids' measured surface tensions), were 1.3 J/m² too high on average, and their differences hardly beat predicting none (1.15 against 1.26 J/m²). The work functions of 41 faces, nearly all of elements, were 0.31 eV off, and 0.11 eV too low on average. Works between other compounds, and the distance, are unchecked. About a fifth of the library was added after this comparison: most of its magnets, ordered alloys and semimetals, every crystal of over 24 atoms, and those with Pr, Nd or a noble gas.", "properties": {"work of separation": {"bar": "missed, with an error in a change of 1.18 J/m², against a bar of 0.45 and 1.44 for predicting no change", "least_change_taken_as_resolved": "1.45 J/m²"}, "contact potential": {"bar": "missed, with an error in a change of 0.41 eV, against a bar of 0.30 and 0.82 for predicting no change", "least_change_taken_as_resolved": "0.45 eV"}}}, "warnings": ["Nothing tests how far the two crystals would react in time, or whether this interface could be grown. Other faces, endings or oxygen contents can give very different values."], "substrate": {"formula": "NiSi2", "space_group": "Fm-3m", "lattice_lengths_A": [5.375, 5.375, 5.375], "face": "(110)", "cells_in_the_ending": 1, "outer_planes_before_relaxing": "NiSi₂, NiSi₂ at 1.9 Å", "on_the_relaxed_bare_face": "each element's outermost atom lies at a depth of 0.0 Å for Si and 0.1 Å for Ni", "bare_work_function_eV": 4.7}, "film": {"formula": "YbHg", "space_group": "Pm-3m", "lattice_lengths_A": [3.637, 3.637, 3.637], "face": "(110)", "cells_in_the_ending": 1, "outer_planes_before_relaxing": "YbHg, YbHg at 2.6 Å", "on_the_relaxed_bare_face": "each element's outermost atom lies at a depth of 0.0 Å for Yb and 0.1 Å for Hg", "note": "The lattice lengths are the unstrained crystal's, and the bare levels the strained film's.", "bare_work_function_eV": 3.23}, "fit": "1 cell of YbHg(110) on 1 of NiSi₂(110), with [001] along [1-10], in 20.4 Å² and 31 atoms; the film is strained by +4.5% and +4.5% in the plane and −3.2% along its normal", "values": {"work_of_separation_J_per_m2": 2.48, "shortest_distance_across_A": 2.82, "contact_potential_eV": -1.47}, "standard_errors": {}, "definitions": {"work_of_separation_J_per_m2": "The energy to part the interface into two relaxed slabs, with the film still strained.", "shortest_distance_across_A": "The shortest distance between an atom of the substrate and one of the film.", "contact_potential_eV": "The film's work function less the substrate's, on the bare faces that join."}, "search": ["the learned potential PET-MAD, with D3's dispersion, relaxed 32 placings, and has a work of separation of 2.26 J/m² for this one", "NiSi₂ ends, before relaxing and in one cell of its face, in NiSi₂, NiSi₂ at 1.9 Å", "YbHg ends, before relaxing and in one cell of its face, in YbHg, YbHg at 2.6 Å", "the potential has no spin, and was given Ca in place of Yb"], "other_endings": [], "bonding": "shortest distance across 2.82 Å (Hg–Si, the film's atom first); contacts within 1.17 times their covalent radii and 0.7 Å of both atoms' shortest: Hg–Si 9.8 per nm² at 2.82 Å, Yb–Si 19.6 per nm² at 3.09–3.10 Å, Yb–Ni 9.8 per nm² at 3.42 Å", "structure": {"cell_A": [[3.8, 0.0, 0.0], [0.0, 5.375, 0.0], [0.0, 0.0, 38.4]], "symbols": "Ni Si Si Ni Si Si Ni Si Si Ni Si Si Ni Si Si Ni Si Si Ni Si Si Yb Hg Yb Hg Yb Hg Yb Hg Yb Hg", "substrate_atoms": 21, "positions_from_the_learned_potential_A": [[0.0, 0.0, 7.25], [1.9, 1.43, 7.14], [1.9, 3.95, 7.14], [1.9, 2.69, 9.19], [0.0, 4.03, 9.04], [0.0, 1.35, 9.04], [3.8, 0.0, 10.98], [1.9, 1.33, 10.99], [1.9, 4.05, 10.99], [1.9, 2.69, 12.87], [0.0, 4.03, 12.87], [0.0, 1.34, 12.87], [3.8, 5.37, 14.76], [1.9, 1.33, 14.74], [1.9, 4.04, 14.75], [1.9, 2.68, 16.58], [0.0, 4.03, 16.68], [0.0, 1.33, 16.68], [0.0, 5.37, 18.54], [1.9, 1.38, 18.55], [1.9, 3.99, 18.55], [0.01, 2.66, 31.26], [1.9, 5.35, 31.17], [0.01, 5.35, 28.63], [1.91, 2.66, 28.69], [0.01, 2.66, 26.04], [1.91, 5.35, 26.04], [0.01, 5.35, 23.47], [1.91, 2.67, 23.43], [0.0, 2.68, 20.65], [1.91, 5.37, 21.03]], "relaxed_positions_A": [[0.0, 0.0, 7.25], [1.9, 1.43, 7.14], [1.9, 3.95, 7.14], [1.9, 2.69, 9.19], [0.0, 4.03, 9.04], [0.0, 1.35, 9.04], [3.8, 0.0, 10.98], [1.9, 1.33, 10.99], [1.9, 4.05, 10.99], [1.9, 2.69, 12.87], [0.0, 4.03, 12.87], [0.0, 1.34, 12.87], [3.8, 5.37, 14.76], [1.9, 1.34, 14.77], [1.9, 4.03, 14.77], [1.9, 2.69, 16.62], [0.0, 4.04, 16.71], [0.0, 1.33, 16.72], [0.0, 5.37, 18.56], [1.9, 1.37, 18.61], [1.9, 4.0, 18.61], [0.0, 2.67, 31.1], [1.9, 5.36, 31.01], [0.01, 5.36, 28.47], [1.9, 2.68, 28.53], [0.0, 2.67, 25.88], [1.9, 5.36, 25.88], [0.0, 5.36, 23.45], [1.9, 2.67, 23.33], [0.0, 2.68, 20.67], [1.9, 5.37, 21.07]], "largest_force_eV_per_A": 0.018}, "run_times": ["structure search with the learned potential PET-MAD and D3 (31 atoms): 102 s on 16 vCPUs (AMD EPYC).", "r²SCAN+rVV10 relaxation of a slab in our DFT code, 2 runs (10 to 31 atoms): 58 to 734 s each on 16 vCPUs (AMD EPYC, Intel Xeon).", "r²SCAN+rVV10 single point of a slab in our DFT code, 2 runs (10 to 31 atoms): 26 to 108 s each on 16 vCPUs (AMD EPYC).", "r²SCAN+rVV10 relaxation of a slab in our DFT code (21 atoms): 16 s on 16 vCPUs (AMD EPYC).", "r²SCAN+rVV10 single point of a slab in our DFT code (21 atoms): 19 s on 16 vCPUs (AMD EPYC)."]}